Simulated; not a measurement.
{"material": "amorphous Nb₀.₉La₀.₁O₂.₄ on GaN", "family": "amorphous insulators on GaN and silicon carbide", "design": {"channel": "GaN", "host": "Nb", "guest": "La", "share": 0.1, "nitrogen": 0}, "what": "one periodic stack of amorphous Nb₀.₉La₀.₁O₂.₄ and GaN(0001), with two interfaces", "formula": "Ga120La3Nb27H18N120O81", "method": "Quenched from the melt with the learned potential PET-MAD, and partly relaxed in r²SCAN with the channel's inner planes held. The barriers use this stack's line-up, HSE06 edges for the channel, and dielectric-dependent PBE0 edges for the vibrating glass. The channel is two mirrored halves, whose backs are capped with hydrogen and face each other across a gap.", "check_against_measurements": {"summary": "Barriers for holes were compared with 18 photoemission values from three groups, mostly of simple oxides on GaN. A change of insulator within one group's values was 0.63 eV off, against 1.03 eV for predicting no change, but among the metal oxides alone it was hardly better than predicting no change. Barriers for electrons failed the same check (1.6 eV off, no better than no change), and oxynitrides, the interface's own dipole and the other properties are unchecked.", "properties": {"barrier for holes": {"bar": "missed, with an error in a change of 0.63 eV, where 0.5 was allowed and predicting no change gives 1.03", "least_change_taken_as_resolved": "0.65 eV"}}, "failed": {"barrier for electrons": "an error in a change of 1.63 eV, against a bar of 0.50 and 1.60 for predicting no change"}}, "known_limit": "Against 12 measured cases on GaN and SiC, ten of this method's conduction edges were within about 0.8 eV, as often high as low. MgO's was about 3 eV too low, and that of an oxide of Al and Ti 1.5 eV too high. So a change in the barrier for electrons between insulators was no better than predicting none.", "caveats": ["By our own rule, a cell is partly crystallised if its cations' strongest Bragg peak is over half a perfect crystal's. Glassy ones have 0.15 to 0.4 of it, and some lie between.", "The hybrid's gaps of these glasses can miss those of real films by about 2 eV either way. Silica's is 9.9 eV against a measured 8.9 (Afanas'ev and Stesmans, 2000), and MgO's barriers on GaN are 2.3 eV for holes and 0.1 for electrons, against a measured 1.2 and 2.8 (Supardan and colleagues, 2019)."], "quench_ps": 13.8, "partly_crystallised": false, "strongest_bragg_peak_of_the_cations": 0.271, "barriers_ev": {"electrons": 1.114, "holes": 1.015}, "r2scan_gap_at_one_k_point_ev": 1.772, "largest_force_left_ev_angstrom": 0.07, "structure_from_learned_potential": {"lattice_angstrom": [[9.567, 5.524, 0.0], [-9.567, 5.524, 0.0], [0.0, 0.0, 49.864]], "sites_fractional": [["Ga", 0.0085, 0.502, 0.5619], ["Ga", 0.1672, 0.8367, 0.5607], ["Ga", 0.0022, 0.0012, 0.5617], ["Ga", 0.1667, 0.3311, 0.5616], ["Ga", 0.3377, 0.6757, 0.5624], ["Ga", 0.3368, 0.1703, 0.5619], ["Ga", 0.5006, 0.503, 0.5619], ["Ga", 0.6675, 0.8356, 0.5624], ["Ga", 0.5021, 0.0062, 0.563], ["Ga", 0.6664, 0.3361, 0.5635], ["Ga", 0.8338, 0.6651, 0.5637], ["Ga", 0.8348, 0.1688, 0.5614], ["N", 0.1693, 0.6706, 0.5492], ["N", 0.335, 0.0033, 0.5492], ["N", 0.1685, 0.1653, 0.5491], ["N", 0.3326, 0.5048, 0.5504], ["N", 0.5051, 0.8408, 0.5496], ["N", 0.5033, 0.3384, 0.5493], ["N", 0.6686, 0.6689, 0.5506], ["N", 0.8347, 0.0013, 0.5493], ["N", 0.6686, 0.1711, 0.5504], ["N", 0.8379, 0.4992, 0.5509], ["N", 0.9977, 0.8319, 0.5502], ["N", 0.0018, 0.3331, 0.5494], ["Ga", 0.1672, 0.667, 0.5102], ["Ga", 0.334, 0.0008, 0.5103], ["Ga", 0.167, 0.1661, 0.5102], ["Ga", 0.3333, 0.5009, 0.5107], ["Ga", 0.5009, 0.8347, 0.5105], ["Ga", 0.5007, 0.3339, 0.5104], ["Ga", 0.6672, 0.6671, 0.5109], ["Ga", 0.8333, 0.9999, 0.5103], ["Ga", 0.6665, 0.1672, 0.5108], ["Ga", 0.8337, 0.4996, 0.5111], ["Ga", 0.9992, 0.8328, 0.5106], ["Ga", 0.0002, 0.3332, 0.5102], ["N", 0.0, 0.5, 0.4978], ["N", 0.1667, 0.8333, 0.4978], ["N", 0.0, 0.0, 0.4978], ["N", 0.1667, 0.3333, 0.4978], ["N", 0.3333, 0.6667, 0.4978], ["N", 0.3333, 0.1667, 0.4978], ["N", 0.5, 0.5, 0.4978], ["N", 0.6667, 0.8333, 0.4978], ["N", 0.5, 0.0, 0.4978], ["N", 0.6667, 0.3333, 0.4978], ["N", 0.8333, 0.6667, 0.4978], ["N", 0.8333, 0.1667, 0.4978], ["Ga", 0.0, 0.5, 0.4585], ["Ga", 0.1667, 0.8333, 0.4585], ["Ga", 0.0, 0.0, 0.4585], ["Ga", 0.1667, 0.3333, 0.4585], ["Ga", 0.3333, 0.6667, 0.4585], ["Ga", 0.3333, 0.1667, 0.4585], ["Ga", 0.5, 0.5, 0.4585], ["Ga", 0.6667, 0.8333, 0.4585], ["Ga", 0.5, 0.0, 0.4585], ["Ga", 0.6667, 0.3333, 0.4585], ["Ga", 0.8333, 0.6667, 0.4585], ["Ga", 0.8333, 0.1667, 0.4585], ["N", 0.1667, 0.6667, 0.4457], ["N", 0.3333, 1.0, 0.4457], ["N", 0.1667, 0.1667, 0.4457], ["N", 0.3333, 0.5, 0.4457], ["N", 0.5, 0.8333, 0.4457], ["N", 0.5, 0.3333, 0.4457], ["N", 0.6667, 0.6667, 0.4457], ["N", 0.8333, 1.0, 0.4457], ["N", 0.6667, 0.1667, 0.4457], ["N", 0.8333, 0.5, 0.4457], ["N", 0.0, 0.8333, 0.4457], ["N", 1.0, 0.3333, 0.4457], ["Ga", 0.1667, 0.6667, 0.4064], ["Ga", 0.3333, 1.0, 0.4064], ["Ga", 0.1667, 0.1667, 0.4064], ["Ga", 0.3333, 0.5, 0.4064], ["Ga", 0.5, 0.8333, 0.4064], ["Ga", 0.5, 0.3333, 0.4064], ["Ga", 0.6667, 0.6667, 0.4064], ["Ga", 0.8333, 1.0, 0.4064], ["Ga", 0.6667, 0.1667, 0.4064], ["Ga", 0.8333, 0.5, 0.4064], ["Ga", 0.0, 0.8333, 0.4064], ["Ga", 1.0, 0.3333, 0.4064], ["N", 0.0, 0.5, 0.3936], ["N", 0.1667, 0.8333, 0.3936], ["N", 0.0, 0.0, 0.3936], ["N", 0.1667, 0.3333, 0.3936], ["N", 0.3333, 0.6667, 0.3936], ["N", 0.3333, 0.1667, 0.3936], ["N", 0.5, 0.5, 0.3936], ["N", 0.6667, 0.8333, 0.3936], ["N", 0.5, 0.0, 0.3936], ["N", 0.6667, 0.3333, 0.3936], ["N", 0.8333, 0.6667, 0.3936], ["N", 0.8333, 0.1667, 0.3936], ["Ga", 0.0, 0.5, 0.3543], ["Ga", 0.1667, 0.8333, 0.3543], ["Ga", 0.0, 0.0, 0.3543], ["Ga", 0.1667, 0.3333, 0.3543], ["Ga", 0.3333, 0.6667, 0.3543], ["Ga", 0.3333, 0.1667, 0.3543], ["Ga", 0.5, 0.5, 0.3543], ["Ga", 0.6667, 0.8333, 0.3543], ["Ga", 0.5, 0.0, 0.3543], ["Ga", 0.6667, 0.3333, 0.3543], ["Ga", 0.8333, 0.6667, 0.3543], ["Ga", 0.8333, 0.1667, 0.3543], ["N", 0.1667, 0.6667, 0.3415], ["N", 0.3333, 1.0, 0.3415], ["N", 0.1667, 0.1667, 0.3415], ["N", 0.3333, 0.5, 0.3415], ["N", 0.5, 0.8333, 0.3415], ["N", 0.5, 0.3333, 0.3415], ["N", 0.6667, 0.6667, 0.3415], ["N", 0.8333, 1.0, 0.3415], ["N", 0.6667, 0.1667, 0.3415], ["N", 0.8333, 0.5, 0.3415], ["N", 0.0, 0.8333, 0.3415], ["N", 1.0, 0.3333, 0.3415], ["H", 0.3333, 1.0, 0.3211], ["H", 0.1667, 0.1667, 0.3211], ["H", 0.3333, 0.5, 0.3211], ["H", 0.5, 0.8333, 0.3211], ["H", 0.6667, 0.6667, 0.3211], ["H", 0.6667, 0.1667, 0.3211], ["H", 0.8333, 0.5, 0.3211], ["H", 0.0, 0.8333, 0.3211], ["H", 1.0, 0.3333, 0.3211], ["Ga", 0.9969, 0.4988, 0.9993], ["Ga", 0.1603, 0.8298, 0.9978], ["Ga", 0.9999, 0.0005, 0.0005], ["Ga", 0.1657, 0.3327, 0.0008], ["Ga", 0.3207, 0.6569, 0.0033], ["Ga", 0.3313, 0.1661, 0.9992], ["Ga", 0.4945, 0.5002, 0.9988], ["Ga", 0.6638, 0.8269, 0.0012], ["Ga", 0.4987, 0.9959, 0.999], ["Ga", 0.6661, 0.3287, 0.9984], ["Ga", 0.8326, 0.6692, 0.9985], ["Ga", 0.8318, 0.1623, 0.0014], ["N", 0.1587, 0.6682, 0.0141], ["N", 0.3311, 0.9967, 0.0107], ["N", 0.1661, 0.1652, 0.0136], ["N", 0.3323, 0.4955, 0.0148], ["N", 0.4935, 0.8268, 0.0125], ["N", 0.4998, 0.3337, 0.0108], ["N", 0.663, 0.6608, 0.0126], ["N", 0.8312, 0.9946, 0.0137], ["N", 0.6634, 0.1623, 0.013], ["N", 0.8275, 0.4989, 0.0119], ["N", 0.9992, 0.833, 0.0126], ["N", 0.9972, 0.332, 0.0125], ["Ga", 0.1648, 0.6672, 0.0524], ["Ga", 0.3326, 0.9989, 0.051], ["Ga", 0.1668, 0.1664, 0.0522], ["Ga", 0.3338, 0.4989, 0.0529], ["Ga", 0.4994, 0.8329, 0.052], ["Ga", 0.5004, 0.3339, 0.051], ["Ga", 0.6663, 0.6653, 0.0517], ["Ga", 0.8337, 0.9993, 0.0524], ["Ga", 0.6661, 0.1664, 0.0519], ["Ga", 0.8323, 0.5001, 0.0512], ["Ga", 0.0002, 0.833, 0.0516], ["Ga", 0.0001, 0.3339, 0.0519], ["N", 0.0, 0.5, 0.0649], ["N", 0.1667, 0.8333, 0.0649], ["N", 0.0, 0.0, 0.0649], ["N", 0.1667, 0.3333, 0.0649], ["N", 0.3333, 0.6667, 0.0649], ["N", 0.3333, 0.1667, 0.0649], ["N", 0.5, 0.5, 0.0649], ["N", 0.6667, 0.8333, 0.0649], ["N", 0.5, 0.0, 0.0649], ["N", 0.6667, 0.3333, 0.0649], ["N", 0.8333, 0.6667, 0.0649], ["N", 0.8333, 0.1667, 0.0649], ["Ga", 0.0, 0.5, 0.1042], ["Ga", 0.1667, 0.8333, 0.1042], ["Ga", 0.0, 0.0, 0.1042], ["Ga", 0.1667, 0.3333, 0.1042], ["Ga", 0.3333, 0.6667, 0.1042], ["Ga", 0.3333, 0.1667, 0.1042], ["Ga", 0.5, 0.5, 0.1042], ["Ga", 0.6667, 0.8333, 0.1042], ["Ga", 0.5, 0.0, 0.1042], ["Ga", 0.6667, 0.3333, 0.1042], ["Ga", 0.8333, 0.6667, 0.1042], ["Ga", 0.8333, 0.1667, 0.1042], ["N", 0.1667, 0.6667, 0.117], ["N", 0.3333, 1.0, 0.117], ["N", 0.1667, 0.1667, 0.117], ["N", 0.3333, 0.5, 0.117], ["N", 0.5, 0.8333, 0.117], ["N", 0.5, 0.3333, 0.117], ["N", 0.6667, 0.6667, 0.117], ["N", 0.8333, 1.0, 0.117], ["N", 0.6667, 0.1667, 0.117], ["N", 0.8333, 0.5, 0.117], ["N", 0.0, 0.8333, 0.117], ["N", 1.0, 0.3333, 0.117], ["Ga", 0.1667, 0.6667, 0.1563], ["Ga", 0.3333, 1.0, 0.1563], ["Ga", 0.1667, 0.1667, 0.1563], ["Ga", 0.3333, 0.5, 0.1563], ["Ga", 0.5, 0.8333, 0.1563], ["Ga", 0.5, 0.3333, 0.1563], ["Ga", 0.6667, 0.6667, 0.1563], ["Ga", 0.8333, 1.0, 0.1563], ["Ga", 0.6667, 0.1667, 0.1563], ["Ga", 0.8333, 0.5, 0.1563], ["Ga", 0.0, 0.8333, 0.1563], ["Ga", 1.0, 0.3333, 0.1563], ["N", 0.0, 0.5, 0.1691], ["N", 0.1667, 0.8333, 0.1691], ["N", 0.0, 0.0, 0.1691], ["N", 0.1667, 0.3333, 0.1691], ["N", 0.3333, 0.6667, 0.1691], ["N", 0.3333, 0.1667, 0.1691], ["N", 0.5, 0.5, 0.1691], ["N", 0.6667, 0.8333, 0.1691], ["N", 0.5, 0.0, 0.1691], ["N", 0.6667, 0.3333, 0.1691], ["N", 0.8333, 0.6667, 0.1691], ["N", 0.8333, 0.1667, 0.1691], ["Ga", 0.0, 0.5, 0.2083], ["Ga", 0.1667, 0.8333, 0.2083], ["Ga", 0.0, 0.0, 0.2083], ["Ga", 0.1667, 0.3333, 0.2083], ["Ga", 0.3333, 0.6667, 0.2083], ["Ga", 0.3333, 0.1667, 0.2083], ["Ga", 0.5, 0.5, 0.2083], ["Ga", 0.6667, 0.8333, 0.2083], ["Ga", 0.5, 0.0, 0.2083], ["Ga", 0.6667, 0.3333, 0.2083], ["Ga", 0.8333, 0.6667, 0.2083], ["Ga", 0.8333, 0.1667, 0.2083], ["N", 0.1667, 0.6667, 0.2212], ["N", 0.3333, 1.0, 0.2212], ["N", 0.1667, 0.1667, 0.2212], ["N", 0.3333, 0.5, 0.2212], ["N", 0.5, 0.8333, 0.2212], ["N", 0.5, 0.3333, 0.2212], ["N", 0.6667, 0.6667, 0.2212], ["N", 0.8333, 1.0, 0.2212], ["N", 0.6667, 0.1667, 0.2212], ["N", 0.8333, 0.5, 0.2212], ["N", 0.0, 0.8333, 0.2212], ["N", 1.0, 0.3333, 0.2212], ["H", 0.3333, 1.0, 0.2416], ["H", 0.1667, 0.1667, 0.2416], ["H", 0.3333, 0.5, 0.2416], ["H", 0.5, 0.8333, 0.2416], ["H", 0.6667, 0.6667, 0.2416], ["H", 0.6667, 0.1667, 0.2416], ["H", 0.8333, 0.5, 0.2416], ["H", 0.0, 0.8333, 0.2416], ["H", 1.0, 0.3333, 0.2416], ["O", 0.1756, 0.2978, 0.5977], ["O", 0.6616, 0.8278, 0.9641], ["Nb", 0.1064, 0.5154, 0.6333], ["O", 0.0706, 0.5006, 0.5974], ["Nb", 0.7654, 0.4959, 0.6275], ["O", 0.0831, 0.3735, 0.8771], ["Nb", 0.7291, 0.9664, 0.883], ["O", 0.0342, 0.7363, 0.8603], ["O", 0.0189, 0.3259, 0.755], ["La", 0.378, 0.883, 0.9026], ["Nb", 0.7722, 0.3168, 0.8211], ["Nb", 0.3175, 0.8539, 0.6182], ["O", 0.1043, 0.4398, 0.9279], ["O", 0.1748, 0.3864, 0.8195], ["O", 0.5032, 0.1196, 0.9125], ["O", 0.362, 0.7408, 0.5976], ["O", 0.3173, 0.5816, 0.8574], ["Nb", 0.6332, 0.3799, 0.6878], ["O", 0.0097, 0.0667, 0.8342], ["O", 0.6038, 0.4077, 0.9191], ["O", 0.2848, 0.3313, 0.918], ["O", 0.8103, 0.9027, 0.7954], ["O", 0.9348, 0.5204, 0.6405], ["O", 0.838, 0.7241, 0.963], ["Nb", 0.8804, 0.8704, 0.8229], ["O", 0.0571, 0.5692, 0.7402], ["O", 0.617, 0.3629, 0.8317], ["O", 0.8445, 0.3919, 0.9055], ["O", 0.4834, 0.0297, 0.5999], ["O", 0.6494, 0.3324, 0.6012], ["O", 0.4707, 0.5326, 0.8204], ["O", 0.8687, 0.2163, 0.7038], ["O", 0.7618, 0.8611, 0.8585], ["O", 0.2939, 0.5796, 0.7796], ["La", 0.6357, 0.6251, 0.9173], ["O", 0.4026, 0.581, 0.911], ["O", 0.6219, 0.1245, 0.8186], ["La", 0.8294, 0.3628, 0.7382], ["O", 0.9798, 0.9932, 0.5991], ["O", 0.3604, 0.1992, 0.5985], ["O", 0.166, 0.6464, 0.8186], ["O", 0.7566, 0.1307, 0.9153], ["O", 0.5242, 0.9836, 0.9617], ["O", 0.638, 0.2928, 0.6507], ["Nb", 0.9594, 0.281, 0.9075], ["O", 0.8193, 0.6284, 0.6], ["O", 0.6824, 0.858, 0.6001], ["Nb", 0.6155, 0.5202, 0.8415], ["O", 0.5836, 0.9763, 0.8659], ["O", 0.9632, 0.51, 0.9634], ["O", 0.4801, 0.4975, 0.5991], ["O", 0.7461, 0.5794, 0.8744], ["O", 0.3928, 0.2823, 0.6444], ["O", 0.4692, 0.7899, 0.8183], ["O", 0.874, 0.4557, 0.8507], ["O", 0.0274, 0.0125, 0.9635], ["O", 0.3797, 0.0137, 0.644], ["Nb", 0.1886, 0.1626, 0.9395], ["O", 0.6909, 0.5471, 0.6534], ["O", 0.1351, 0.7985, 0.9599], ["Nb", 0.0515, 0.2437, 0.8441], ["O", 0.4964, 0.4926, 0.8732], ["O", 0.8976, 0.692, 0.9141], ["Nb", 0.3314, 0.3744, 0.6197], ["O", 0.3235, 0.1658, 0.9621], ["Nb", 0.3101, 0.444, 0.8805], ["Nb", 0.1146, 0.6323, 0.9418], ["O", 0.2307, 0.2752, 0.8617], ["Nb", 0.1635, 0.4969, 0.7506], ["Nb", 0.475, 0.9479, 0.8304], ["O", 0.2658, 0.4895, 0.7193], ["O", 0.8402, 0.1547, 0.5989], ["Nb", 0.9606, 0.1948, 0.677], ["O", 0.2183, 0.5579, 0.9731], ["O", 0.2684, 0.4823, 0.6381], ["Nb", 0.8377, 0.005, 0.6154], ["O", 0.8268, 0.892, 0.9175], ["O", 0.1785, 0.8489, 0.5982], ["O", 0.3118, 0.7051, 0.936], ["O", 0.2809, 0.2522, 0.7395], ["O", 0.4658, 0.5291, 0.9619], ["O", 0.8556, 0.0341, 0.6539], ["O", 0.5883, 0.8664, 0.9118], ["Nb", 0.9523, 0.8515, 0.9354], ["O", 0.664, 0.2898, 0.9622], ["O", 0.3182, 0.8789, 0.8572], ["Nb", 0.3244, 0.5749, 0.8173], ["Nb", 0.2958, 0.3402, 0.7106], ["O", 0.3276, 0.9392, 0.8099], ["Nb", 0.6757, 0.9819, 0.9463], ["Nb", 0.9144, 0.5778, 0.8807], ["O", 0.0343, 0.8426, 0.8115], ["Nb", 0.2987, 0.4996, 0.9438], ["O", 0.7996, 0.3773, 0.7871], ["O", 0.8905, 0.1387, 0.8742], ["O", 0.0069, 0.3403, 0.654], ["O", 0.1349, 0.9939, 0.9198], ["O", 0.9038, 0.2569, 0.8259], ["O", 0.0944, 0.6536, 0.9048], ["Nb", 0.4799, 0.1852, 0.6262], ["O", 0.7953, 0.4982, 0.7037], ["O", 0.1336, 0.2167, 0.6879], ["O", 0.8211, 0.1264, 0.9653], ["O", 0.1881, 0.3136, 0.9646], ["Nb", 0.1594, 0.7979, 0.8292], ["O", 0.7612, 0.6636, 0.8236], ["O", 0.2161, 0.7041, 0.644], ["Nb", 0.656, 0.2805, 0.9251], ["O", 0.6073, 0.2412, 0.7096], ["O", 0.4795, 0.4096, 0.6974], ["O", 0.0195, 0.173, 0.9225]]}, "structure_after_r2scan": {"lattice_angstrom": [[9.567, 5.524, 0.0], [-9.567, 5.524, 0.0], [0.0, 0.0, 49.864]], "sites_fractional": [["Ga", 0.0086, 0.5003, 0.5623], ["Ga", 0.167, 0.8353, 0.5612], ["Ga", 0.0022, 0.0004, 0.562], ["Ga", 0.167, 0.3304, 0.562], ["Ga", 0.3371, 0.6742, 0.5628], ["Ga", 0.3363, 0.1689, 0.5621], ["Ga", 0.5005, 0.5016, 0.5622], ["Ga", 0.6674, 0.8342, 0.5627], ["Ga", 0.5011, 0.0038, 0.5632], ["Ga", 0.666, 0.3342, 0.5634], ["Ga", 0.8339, 0.6629, 0.5644], ["Ga", 0.8344, 0.1677, 0.5617], ["N", 0.1692, 0.6696, 0.5494], ["N", 0.3345, 0.0017, 0.5493], ["N", 0.1683, 0.1644, 0.5491], ["N", 0.333, 0.5038, 0.5505], ["N", 0.5048, 0.8391, 0.5497], ["N", 0.503, 0.3371, 0.5493], ["N", 0.6692, 0.6676, 0.5507], ["N", 0.8347, 0.0004, 0.5494], ["N", 0.6678, 0.169, 0.5503], ["N", 0.8379, 0.4978, 0.5509], ["N", 0.9974, 0.8307, 0.5504], ["N", 0.002, 0.3318, 0.5495], ["Ga", 0.1672, 0.667, 0.5104], ["Ga", 0.3339, 0.0006, 0.5105], ["Ga", 0.167, 0.1661, 0.5103], ["Ga", 0.3332, 0.5008, 0.5109], ["Ga", 0.5009, 0.8346, 0.5107], ["Ga", 0.5006, 0.3338, 0.5105], ["Ga", 0.6674, 0.667, 0.5111], ["Ga", 0.8334, 0.9999, 0.5105], ["Ga", 0.6665, 0.1669, 0.5109], ["Ga", 0.8338, 0.4995, 0.5112], ["Ga", 0.9991, 0.8327, 0.5108], ["Ga", 0.0003, 0.333, 0.5104], ["N", 0.0, 0.5, 0.4978], ["N", 0.1667, 0.8333, 0.4978], ["N", 0.0, 0.0, 0.4978], ["N", 0.1667, 0.3333, 0.4978], ["N", 0.3333, 0.6667, 0.4978], ["N", 0.3333, 0.1667, 0.4978], ["N", 0.5, 0.5, 0.4978], ["N", 0.6667, 0.8333, 0.4978], ["N", 0.5, 0.0, 0.4978], ["N", 0.6667, 0.3333, 0.4978], ["N", 0.8333, 0.6667, 0.4978], ["N", 0.8333, 0.1667, 0.4978], ["Ga", 0.0, 0.5, 0.4585], ["Ga", 0.1667, 0.8333, 0.4585], ["Ga", 0.0, 0.0, 0.4585], ["Ga", 0.1667, 0.3333, 0.4585], ["Ga", 0.3333, 0.6667, 0.4585], ["Ga", 0.3333, 0.1667, 0.4585], ["Ga", 0.5, 0.5, 0.4585], ["Ga", 0.6667, 0.8333, 0.4585], ["Ga", 0.5, 0.0, 0.4585], ["Ga", 0.6667, 0.3333, 0.4585], ["Ga", 0.8333, 0.6667, 0.4585], ["Ga", 0.8333, 0.1667, 0.4585], ["N", 0.1667, 0.6667, 0.4457], ["N", 0.3333, 1.0, 0.4457], ["N", 0.1667, 0.1667, 0.4457], ["N", 0.3333, 0.5, 0.4457], ["N", 0.5, 0.8333, 0.4457], ["N", 0.5, 0.3333, 0.4457], ["N", 0.6667, 0.6667, 0.4457], ["N", 0.8333, 1.0, 0.4457], ["N", 0.6667, 0.1667, 0.4457], ["N", 0.8333, 0.5, 0.4457], ["N", 0.0, 0.8333, 0.4457], ["N", 1.0, 0.3333, 0.4457], ["Ga", 0.1667, 0.6667, 0.4064], ["Ga", 0.3333, 1.0, 0.4064], ["Ga", 0.1667, 0.1667, 0.4064], ["Ga", 0.3333, 0.5, 0.4064], ["Ga", 0.5, 0.8333, 0.4064], ["Ga", 0.5, 0.3333, 0.4064], ["Ga", 0.6667, 0.6667, 0.4064], ["Ga", 0.8333, 1.0, 0.4064], ["Ga", 0.6667, 0.1667, 0.4064], ["Ga", 0.8333, 0.5, 0.4064], ["Ga", 0.0, 0.8333, 0.4064], ["Ga", 1.0, 0.3333, 0.4064], ["N", 0.0, 0.5, 0.3936], ["N", 0.1667, 0.8333, 0.3936], ["N", 0.0, 0.0, 0.3936], ["N", 0.1667, 0.3333, 0.3936], ["N", 0.3333, 0.6667, 0.3936], ["N", 0.3333, 0.1667, 0.3936], ["N", 0.5, 0.5, 0.3936], ["N", 0.6667, 0.8333, 0.3936], ["N", 0.5, 0.0, 0.3936], ["N", 0.6667, 0.3333, 0.3936], ["N", 0.8333, 0.6667, 0.3936], ["N", 0.8333, 0.1667, 0.3936], ["Ga", 0.0, 0.5, 0.3543], ["Ga", 0.1667, 0.8333, 0.3543], ["Ga", 0.0, 0.0, 0.3543], ["Ga", 0.1667, 0.3333, 0.3543], ["Ga", 0.3333, 0.6667, 0.3543], ["Ga", 0.3333, 0.1667, 0.3543], ["Ga", 0.5, 0.5, 0.3543], ["Ga", 0.6667, 0.8333, 0.3543], ["Ga", 0.5, 0.0, 0.3543], ["Ga", 0.6667, 0.3333, 0.3543], ["Ga", 0.8333, 0.6667, 0.3543], ["Ga", 0.8333, 0.1667, 0.3543], ["N", 0.1667, 0.6667, 0.3415], ["N", 0.3333, 1.0, 0.3415], ["N", 0.1667, 0.1667, 0.3415], ["N", 0.3333, 0.5, 0.3415], ["N", 0.5, 0.8333, 0.3415], ["N", 0.5, 0.3333, 0.3415], ["N", 0.6667, 0.6667, 0.3415], ["N", 0.8333, 1.0, 0.3415], ["N", 0.6667, 0.1667, 0.3415], ["N", 0.8333, 0.5, 0.3415], ["N", 0.0, 0.8333, 0.3415], ["N", 1.0, 0.3333, 0.3415], ["H", 0.3333, 1.0, 0.3211], ["H", 0.1667, 0.1667, 0.3211], ["H", 0.3333, 0.5, 0.3211], ["H", 0.5, 0.8333, 0.3211], ["H", 0.6667, 0.6667, 0.3211], ["H", 0.6667, 0.1667, 0.3211], ["H", 0.8333, 0.5, 0.3211], ["H", 0.0, 0.8333, 0.3211], ["H", 1.0, 0.3333, 0.3211], ["Ga", 0.9978, 0.5004, 0.9996], ["Ga", 0.1627, 0.8319, 0.9984], ["Ga", 0.0012, 0.0025, 0.0005], ["Ga", 0.1669, 0.3346, 0.0008], ["Ga", 0.3219, 0.6588, 0.0033], ["Ga", 0.3323, 0.1678, 0.9991], ["Ga", 0.4962, 0.5027, 0.999], ["Ga", 0.6647, 0.8293, 0.0014], ["Ga", 0.5003, 0.998, 0.9991], ["Ga", 0.6672, 0.3308, 0.9985], ["Ga", 0.8346, 0.6719, 0.9983], ["Ga", 0.8324, 0.1639, 0.0013], ["N", 0.1598, 0.6693, 0.0143], ["N", 0.3331, 0.9993, 0.0109], ["N", 0.1675, 0.1673, 0.0135], ["N", 0.3333, 0.4973, 0.0147], ["N", 0.4944, 0.8286, 0.0126], ["N", 0.5008, 0.3355, 0.0109], ["N", 0.6651, 0.6635, 0.0125], ["N", 0.8325, 0.9967, 0.0137], ["N", 0.6647, 0.1645, 0.013], ["N", 0.8287, 0.5012, 0.0119], ["N", 0.0007, 0.8352, 0.0127], ["N", 0.9984, 0.3334, 0.0124], ["Ga", 0.1649, 0.6674, 0.0525], ["Ga", 0.3329, 0.9994, 0.051], ["Ga", 0.1669, 0.1667, 0.0521], ["Ga", 0.3337, 0.4991, 0.0528], ["Ga", 0.4994, 0.8332, 0.052], ["Ga", 0.5004, 0.334, 0.051], ["Ga", 0.6667, 0.6656, 0.0517], ["Ga", 0.8339, 0.9996, 0.0523], ["Ga", 0.6662, 0.1666, 0.0519], ["Ga", 0.8323, 0.5005, 0.0512], ["Ga", 0.0003, 0.8333, 0.0516], ["Ga", 0.0002, 0.3339, 0.0518], ["N", 0.0, 0.5, 0.0649], ["N", 0.1667, 0.8333, 0.0649], ["N", 0.0, 0.0, 0.0649], ["N", 0.1667, 0.3333, 0.0649], ["N", 0.3333, 0.6667, 0.0649], ["N", 0.3333, 0.1667, 0.0649], ["N", 0.5, 0.5, 0.0649], ["N", 0.6667, 0.8333, 0.0649], ["N", 0.5, 0.0, 0.0649], ["N", 0.6667, 0.3333, 0.0649], ["N", 0.8333, 0.6667, 0.0649], ["N", 0.8333, 0.1667, 0.0649], ["Ga", 0.0, 0.5, 0.1042], ["Ga", 0.1667, 0.8333, 0.1042], ["Ga", 0.0, 0.0, 0.1042], ["Ga", 0.1667, 0.3333, 0.1042], ["Ga", 0.3333, 0.6667, 0.1042], ["Ga", 0.3333, 0.1667, 0.1042], ["Ga", 0.5, 0.5, 0.1042], ["Ga", 0.6667, 0.8333, 0.1042], ["Ga", 0.5, 0.0, 0.1042], ["Ga", 0.6667, 0.3333, 0.1042], ["Ga", 0.8333, 0.6667, 0.1042], ["Ga", 0.8333, 0.1667, 0.1042], ["N", 0.1667, 0.6667, 0.117], ["N", 0.3333, 1.0, 0.117], ["N", 0.1667, 0.1667, 0.117], ["N", 0.3333, 0.5, 0.117], ["N", 0.5, 0.8333, 0.117], ["N", 0.5, 0.3333, 0.117], ["N", 0.6667, 0.6667, 0.117], ["N", 0.8333, 1.0, 0.117], ["N", 0.6667, 0.1667, 0.117], ["N", 0.8333, 0.5, 0.117], ["N", 0.0, 0.8333, 0.117], ["N", 1.0, 0.3333, 0.117], ["Ga", 0.1667, 0.6667, 0.1563], ["Ga", 0.3333, 1.0, 0.1563], ["Ga", 0.1667, 0.1667, 0.1563], ["Ga", 0.3333, 0.5, 0.1563], ["Ga", 0.5, 0.8333, 0.1563], ["Ga", 0.5, 0.3333, 0.1563], ["Ga", 0.6667, 0.6667, 0.1563], ["Ga", 0.8333, 1.0, 0.1563], ["Ga", 0.6667, 0.1667, 0.1563], ["Ga", 0.8333, 0.5, 0.1563], ["Ga", 0.0, 0.8333, 0.1563], ["Ga", 1.0, 0.3333, 0.1563], ["N", 0.0, 0.5, 0.1691], ["N", 0.1667, 0.8333, 0.1691], ["N", 0.0, 0.0, 0.1691], ["N", 0.1667, 0.3333, 0.1691], ["N", 0.3333, 0.6667, 0.1691], ["N", 0.3333, 0.1667, 0.1691], ["N", 0.5, 0.5, 0.1691], ["N", 0.6667, 0.8333, 0.1691], ["N", 0.5, 0.0, 0.1691], ["N", 0.6667, 0.3333, 0.1691], ["N", 0.8333, 0.6667, 0.1691], ["N", 0.8333, 0.1667, 0.1691], ["Ga", 0.0, 0.5, 0.2083], ["Ga", 0.1667, 0.8333, 0.2083], ["Ga", 0.0, 0.0, 0.2083], ["Ga", 0.1667, 0.3333, 0.2083], ["Ga", 0.3333, 0.6667, 0.2083], ["Ga", 0.3333, 0.1667, 0.2083], ["Ga", 0.5, 0.5, 0.2083], ["Ga", 0.6667, 0.8333, 0.2083], ["Ga", 0.5, 0.0, 0.2083], ["Ga", 0.6667, 0.3333, 0.2083], ["Ga", 0.8333, 0.6667, 0.2083], ["Ga", 0.8333, 0.1667, 0.2083], ["N", 0.1667, 0.6667, 0.2212], ["N", 0.3333, 1.0, 0.2212], ["N", 0.1667, 0.1667, 0.2212], ["N", 0.3333, 0.5, 0.2212], ["N", 0.5, 0.8333, 0.2212], ["N", 0.5, 0.3333, 0.2212], ["N", 0.6667, 0.6667, 0.2212], ["N", 0.8333, 1.0, 0.2212], ["N", 0.6667, 0.1667, 0.2212], ["N", 0.8333, 0.5, 0.2212], ["N", 0.0, 0.8333, 0.2212], ["N", 1.0, 0.3333, 0.2212], ["H", 0.3333, 1.0, 0.2416], ["H", 0.1667, 0.1667, 0.2416], ["H", 0.3333, 0.5, 0.2416], ["H", 0.5, 0.8333, 0.2416], ["H", 0.6667, 0.6667, 0.2416], ["H", 0.6667, 0.1667, 0.2416], ["H", 0.8333, 0.5, 0.2416], ["H", 0.0, 0.8333, 0.2416], ["H", 1.0, 0.3333, 0.2416], ["O", 0.178, 0.2974, 0.5979], ["O", 0.6628, 0.8326, 0.9645], ["Nb", 0.1082, 0.508, 0.6334], ["O", 0.0712, 0.4966, 0.5973], ["Nb", 0.7674, 0.4873, 0.6273], ["O", 0.0928, 0.3876, 0.8771], ["Nb", 0.7311, 0.9814, 0.8827], ["O", 0.0417, 0.7443, 0.86], ["O", 0.025, 0.3239, 0.7593], ["La", 0.3772, 0.8914, 0.9022], ["Nb", 0.7826, 0.3316, 0.8209], ["Nb", 0.3142, 0.8474, 0.6188], ["O", 0.111, 0.4488, 0.9276], ["O", 0.1796, 0.4033, 0.8196], ["O", 0.5076, 0.126, 0.9127], ["O", 0.3603, 0.7357, 0.598], ["O", 0.3238, 0.6017, 0.8573], ["Nb", 0.6436, 0.3645, 0.6884], ["O", 0.0178, 0.0793, 0.8363], ["O", 0.6105, 0.415, 0.9184], ["O", 0.2896, 0.3401, 0.9177], ["O", 0.8168, 0.9278, 0.7968], ["O", 0.9334, 0.5058, 0.6411], ["O", 0.8436, 0.7284, 0.9627], ["Nb", 0.8851, 0.8874, 0.8235], ["O", 0.0715, 0.5541, 0.7356], ["O", 0.6262, 0.3798, 0.8302], ["O", 0.8526, 0.4029, 0.9062], ["O", 0.4821, 0.0231, 0.6], ["O", 0.6487, 0.3274, 0.6008], ["O", 0.4726, 0.5473, 0.8199], ["O", 0.8912, 0.2128, 0.705], ["O", 0.7675, 0.8741, 0.8594], ["O", 0.3002, 0.589, 0.7785], ["La", 0.6418, 0.6319, 0.9139], ["O", 0.408, 0.5897, 0.9107], ["O", 0.6286, 0.1418, 0.8183], ["La", 0.8414, 0.3572, 0.7396], ["O", 0.9817, 0.9945, 0.5993], ["O", 0.359, 0.1943, 0.5986], ["O", 0.1729, 0.6639, 0.8177], ["O", 0.7615, 0.1417, 0.9153], ["O", 0.5287, 0.9883, 0.9621], ["O", 0.6396, 0.2802, 0.6499], ["Nb", 0.964, 0.291, 0.9076], ["O", 0.8226, 0.6245, 0.6004], ["O", 0.6819, 0.8543, 0.6001], ["Nb", 0.6206, 0.5339, 0.8405], ["O", 0.5895, 0.9918, 0.8648], ["O", 0.9683, 0.5142, 0.9637], ["O", 0.483, 0.4946, 0.5993], ["O", 0.7504, 0.5858, 0.873], ["O", 0.3977, 0.2795, 0.6442], ["O", 0.4732, 0.8062, 0.8177], ["O", 0.8796, 0.4636, 0.8513], ["O", 0.0289, 0.0181, 0.9636], ["O", 0.3783, 0.007, 0.644], ["Nb", 0.1926, 0.1725, 0.9392], ["O", 0.6931, 0.5345, 0.6536], ["O", 0.1426, 0.803, 0.9609], ["Nb", 0.0591, 0.2576, 0.8447], ["O", 0.5024, 0.5124, 0.872], ["O", 0.9014, 0.7066, 0.9125], ["Nb", 0.3346, 0.3714, 0.6198], ["O", 0.3238, 0.1703, 0.9621], ["Nb", 0.3135, 0.461, 0.88], ["Nb", 0.1207, 0.6384, 0.9425], ["O", 0.2427, 0.2934, 0.8609], ["Nb", 0.1741, 0.4862, 0.7504], ["Nb", 0.4803, 0.9652, 0.8294], ["O", 0.2711, 0.4492, 0.7218], ["O", 0.8388, 0.1549, 0.599], ["Nb", 0.9679, 0.184, 0.6767], ["O", 0.2209, 0.5625, 0.973], ["O", 0.2748, 0.4812, 0.6381], ["Nb", 0.8369, 0.004, 0.6151], ["O", 0.8249, 0.9026, 0.9189], ["O", 0.1766, 0.8446, 0.5986], ["O", 0.3181, 0.7118, 0.9362], ["O", 0.2727, 0.1975, 0.7376], ["O", 0.4675, 0.5343, 0.9624], ["O", 0.8522, 0.0268, 0.6531], ["O", 0.5894, 0.8801, 0.911], ["Nb", 0.9525, 0.8614, 0.9356], ["O", 0.6675, 0.2966, 0.9621], ["O", 0.324, 0.8975, 0.8563], ["Nb", 0.3285, 0.5898, 0.817], ["Nb", 0.2959, 0.3006, 0.7106], ["O", 0.333, 0.9557, 0.8087], ["Nb", 0.6787, 0.9854, 0.9463], ["Nb", 0.9226, 0.5903, 0.8809], ["O", 0.0385, 0.8593, 0.8119], ["Nb", 0.3052, 0.5075, 0.9438], ["O", 0.8149, 0.3925, 0.7868], ["O", 0.8978, 0.1542, 0.8745], ["O", 0.0167, 0.3328, 0.6538], ["O", 0.1343, 0.0015, 0.9197], ["O", 0.9101, 0.2674, 0.8262], ["O", 0.1001, 0.6656, 0.9056], ["Nb", 0.4802, 0.1787, 0.626], ["O", 0.7991, 0.4908, 0.7048], ["O", 0.1369, 0.1941, 0.6857], ["O", 0.8231, 0.1308, 0.9652], ["O", 0.1911, 0.3198, 0.9644], ["Nb", 0.1669, 0.8156, 0.8284], ["O", 0.7624, 0.6812, 0.8229], ["O", 0.2132, 0.6967, 0.6442], ["Nb", 0.661, 0.2869, 0.9251], ["O", 0.629, 0.2262, 0.7089], ["O", 0.4834, 0.3774, 0.6989], ["O", 0.0218, 0.1819, 0.9231]]}, "definitions": "The barrier for holes is the channel's valence edge less the insulator's, and that for electrons is the insulator's conduction edge less the channel's. By our own rule, the glass's valence edge passes over one filled level for every 20 anions, which in oxides usually puts it 0.2 to 0.7 eV under the highest, and with nitrogen can put it further. Its conduction edge passes over up to as many empty levels that are spread over fewer than ten atoms.", "run_times": ["r²SCAN and HSE06 on the channel's crystal (4 atoms): 11 s on 16 vCPUs (Intel Xeon).", "melt, quench and vibrations of the glass with PET-MAD, 6 runs (102 atoms): 761 to 2,335 s each on 4 vCPUs (AMD EPYC, Intel Xeon).", "r²SCAN relaxation of the glass in the DFT code, 6 runs (102 atoms): 216 to 1,239 s each on 16 vCPUs (AMD EPYC, Intel Xeon).", "levels of the glass in the DFT code, once with HSE06 and twice with dielectric-dependent PBE0, 6 runs (102 atoms): 311 to 1,180 s each on 16 vCPUs (AMD EPYC, Intel Xeon).", "melt and quench of the insulator on the channel with PET-MAD, 10 runs (279 atoms): 1,283 to 3,893 s each on 16 vCPUs (AMD EPYC).", "r²SCAN relaxation of the stack in the DFT code, 10 runs (369 atoms): 440 to 789 s each on 16 vCPUs (AMD EPYC, Intel Xeon)."]}